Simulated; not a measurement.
{"formula": "BaAg2", "space_group": "I4_1/amd", "property": "electric field gradients and quadrupole couplings", "method": {"name": "r²SCAN", "program": "dft", "known_error": "In our tests on 74 crystals, 83 quadrupole couplings of various elements lay typically 10% from the measured ones, and within 25% four times in five, though small ones can be far off."}, "notes": ["The gradients are for atoms at rest. Vzz is the tensor's principal value of largest size. A coupling is the size of eQVzz/h, for the isotope's tabulated quadrupole moment Q (Stone, IAEA, INDC(NDS)-0833, 2021)."], "caution": "Some of these results are doubtful; see the notes after them.", "structure": {"origin_choice": 2, "cell": {"a": 4.617, "c": 17.044}, "sites": [["Ba", "4a", 0, 0.75, 0.125], ["Ag", "8e", 0, 0.25, 0.2941]], "relaxed_in": "r²SCAN", "starting_structure": "a calculated one from the Alexandria database"}, "values": {"sites": {"Ba": {"Vzz_1e21_V_per_m2": 2.58, "asymmetry": 0.0, "Vzz_axis": "along c", "isotope": "137Ba", "quadrupole_coupling_size_MHz": 14.7, "highest_NQR_line_MHz": 7.35}, "Ag": {"Vzz_1e21_V_per_m2": 9.73, "asymmetry": 0.37}}}, "ground_state": {"method": "r²SCAN", "program": "dft", "energy_above_hull_meV_per_atom": 19, "magnetic_order": "none"}, "notes_on_the_results": {"notes": ["At Ag, a coarser mesh of k-points may change the gradient by up to a quarter, or by 0.04 × 10²¹ V/m² where it is small.", "The remaining notes are on the crystal's structure and ground state.", "The crystal lies 19 meV per atom above another structure of this formula, one from the Materials Project in space group P6/mmm.", "Another structure of this formula, a measured one (COD 2009180) in space group Imma, lies 12 meV per atom below the crystal."]}, "run_times": {"this_property": ["r²SCAN single point with electric field gradients (6 atoms, 2,352 k-points): 19 s on 16 vCPUs (Intel Xeon).", "r²SCAN single point with electric field gradients (6 atoms, 1,125 k-points): 26 s on 4 vCPUs (Intel Xeon).", "Together these used 6.8 vCPU-minutes."]}}